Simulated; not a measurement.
{"formula": "KTi2Br8", "space_group": "P-1", "property": "band gap", "method": {"name": "HSE06, without phonons or spin–orbit coupling", "program": "dft", "known_error": "In our tests on 44 magnetic insulators of 3d metals, HSE06 missed the measured gap, mostly an edge of absorption, by 0.7 eV on average, and was usually too wide."}, "notes": ["Whether the gap is direct is judged in the zone of the magnetic cell, which is twice as large as the crystal's primitive cell and folds its bands.", "HSE06 can hold up moments and open a false gap in a compound that is really a metal, as many with one d electron or a mixed valence are.", "The remaining notes are on the crystal's structure and ground state.", "r²SCAN+U+rVV10 can choose the wrong magnetic order, or give one to a crystal that really has none.", "A U can give moments to a compound with one d electron that really has none, as it does the metal SrVO₃, and VO₂, whose ions really pair.", "With a U, an order of the d orbitals can distort a crystal far more than it really does."], "caution": "The crystal's structure or ground state is in some doubt; see the notes after the results.", "values": {"band_gap_eV": 1.44, "gap_type": "direct", "least_direct_gap_eV": 1.44, "sizes_of_the_largest_moments_within_atomic_spheres_μB": {"Ti": 0.83}}, "structure": {"cell": {"a": 6.865, "b": 7.902, "c": 14.637, "alpha": 97.79, "beta": 91.83, "gamma": 103.54}, "sites": [["K", "2i", 0.0503, 0.3395, 0.3503], ["Ti", "2i", 0.1173, 0.7978, 0.0888], ["Ti", "2i", 0.2567, 0.2467, 0.6134], ["Br", "2i", 0.0893, 0.7547, 0.4374], ["Br", "2i", 0.2164, 0.5941, 0.17], ["Br", "2i", 0.2256, 0.0802, 0.1734], ["Br", "2i", 0.2286, 0.2805, 0.9392], ["Br", "2i", 0.266, 0.7937, 0.9482], ["Br", "2i", 0.3028, 0.0227, 0.705], ["Br", "2i", 0.3533, 0.5248, 0.7199], ["Br", "2i", 0.412, 0.2373, 0.4679]], "relaxed_in": "r²SCAN+U+rVV10 (U = 1.4 eV on Ti)", "starting_structure": "a calculated one from the Alexandria database"}, "ground_state": {"method": "r²SCAN+U+rVV10", "program": "dft", "energy_above_hull_meV_per_atom": 96, "band_gap_eV": 0.7, "magnetic_order": "antiferromagnetic", "kind_of_order_is_decided_in_this_method": false}, "notes_on_the_results": {"notes": ["The remaining notes are on the crystal's structure and ground state.", "The crystal's relaxation began in space group P-3m1 with 11 atoms in the primitive cell, and didn't keep that symmetry.", "Against the structure on which the magnetic orders were first compared, the lowest one's relaxation strains the crystal by up to 4.1% and shifts atoms by up to 1.52 Å.", "Relaxed from the crystal's structure, a start with parallel spins ends as low or lower, so the magnetic order is in doubt."]}, "run_times": {"this_property": ["HSE06 single point with band energies (44 atoms, 4 k-points, bands at 6 k-points, spin-polarised): 3.3 min on 32 vCPUs (Intel Xeon)."]}}